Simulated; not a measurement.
{"formula": "C10H13CuN3O7", "space_group": "P-1", "property": "electric field gradients and quadrupole couplings", "method": {"name": "r²SCAN+rVV10", "program": "dft", "known_error": "In our tests on 74 crystals, none a known magnet or with a U, 83 quadrupole couplings lay typically 10% from the measured ones, but small ones can be far off, and in four salts with nearly degenerate d orbitals Fe's Mössbauer splittings were mostly 1.6 to 3 times too large."}, "notes": ["The gradients are for atoms at rest. Vzz is the tensor's principal value of largest size. A coupling is the size of eQVzz/h, for the isotope's tabulated quadrupole moment Q (Stone, IAEA, INDC(NDS)-0833, 2021). A site's number counts its element's sites in the structure's order.", "The gradients are those of the magnetic state, whose order, uneven filling of the orbitals or slight distortion can give a site a gradient or an asymmetry that the structure's symmetry forbids. Where it makes a site's atoms differ, the largest is given. An NQR line leaves out the hyperfine field of that order, which would split it.", "Our tests had no ²H, and no ¹⁴N in a molecule. Where water or a CH₃, NH₃ or NH₄ group turns, a measured coupling is an average, and can be far smaller.", "The remaining notes are on the crystal's structure and ground state.", "r²SCAN binds monovalent Cu in oxides too weakly against divalent Cu and the metal, by about 0.1 eV for each Cu atom in our test against measurement. So it makes Cu₂O unstable against CuO and Cu, though the real one is stable.", "Without a U, the gap in r²SCAN+rVV10 of a compound with moments on an open d shell can be several times too narrow.", "r²SCAN+rVV10 can choose the wrong magnetic order, or give one to a crystal that really has none."], "caution": "Some of these results are doubtful; see the notes after them.", "structure": {"cell": {"a": 6.865, "b": 9.575, "c": 10.082, "alpha": 79.51, "beta": 81.12, "gamma": 72.33}, "sites": [["N", "2i", 0.076, 0.1921, 0.0398], ["N", "2i", 0.0775, 0.2141, 0.8187], ["N", "2i", 0.3035, 0.9462, 0.7873], ["H", "2i", 0.102, 0.1467, 0.1394], ["H", "2i", 0.0978, 0.5588, 0.2134], ["H", "2i", 0.1054, 0.5895, 0.9318], ["H", "2i", 0.179, 0.553, 0.4369], ["H", "2i", 0.2754, 0.5218, 0.6985], ["H", "2i", 0.3105, 0.3857, 0.4632], ["H", "2i", 0.3343, 0.8961, 0.1243], ["H", "2i", 0.3883, 0.3998, 0.171], ["H", "2i", 0.4247, 0.2946, 0.643], ["H", "2i", 0.4412, 0.7973, 0.6538], ["H", "2i", 0.4435, 0.3491, 0.9282], ["H", "2i", 0.4437, 0.8458, 0.4302], ["H", "2i", 0.5156, 0.4754, 0.6756], ["Cu", "2i", 0.1645, 0.1168, 0.6558], ["C", "2i", 0.0093, 0.234, 0.4123], ["C", "2i", 0.0313, 0.653, 0.1413], ["C", "2i", 0.0339, 0.6662, 0.0029], ["C", "2i", 0.1429, 0.1225, 0.9297], ["C", "2i", 0.1536, 0.0776, 0.396], ["C", "2i", 0.2729, 0.9745, 0.9169], ["C", "2i", 0.3623, 0.8703, 0.0215], ["C", "2i", 0.4226, 0.8143, 0.7588], ["C", "2i", 0.4827, 0.295, 0.1422], ["C", "2i", 0.4863, 0.7334, 0.9908], ["O", "2i", 0.0156, 0.733, 0.4675], ["O", "2i", 0.0702, 0.6871, 0.687], ["O", "2i", 0.1825, 0.0308, 0.2863], ["O", "2i", 0.2344, 0.0036, 0.5029], ["O", "2i", 0.2727, 0.471, 0.3932], ["O", "2i", 0.3973, 0.4387, 0.718], ["O", "2i", 0.4203, 0.2236, 0.583]], "relaxed_in": "r²SCAN+rVV10", "starting_structure": "a measured one from the Crystallography Open Database"}, "values": {"sites": {"N1": {"Vzz_1e21_V_per_m2": -3.3, "asymmetry": 0.97, "isotope": "14N", "quadrupole_coupling_size_MHz": 1.63, "highest_NQR_line_MHz": 1.62}, "N2": {"Vzz_1e21_V_per_m2": -4.31, "asymmetry": 0.57, "isotope": "14N", "quadrupole_coupling_size_MHz": 2.13, "highest_NQR_line_MHz": 1.9}, "N3": {"Vzz_1e21_V_per_m2": -5.33, "asymmetry": 0.13, "isotope": "14N", "quadrupole_coupling_size_MHz": 2.63, "highest_NQR_line_MHz": 2.06}, "H1": {"Vzz_1e21_V_per_m2": 2.47, "asymmetry": 0.14, "isotope": "2H", "quadrupole_coupling_size_MHz": 0.171, "highest_NQR_line_MHz": 0.134}, "H2": {"Vzz_1e21_V_per_m2": 2.79, "asymmetry": 0.1, "isotope": "2H", "quadrupole_coupling_size_MHz": 0.193, "highest_NQR_line_MHz": 0.15}, "H3": {"Vzz_1e21_V_per_m2": 2.94, "asymmetry": 0.08, "isotope": "2H", "quadrupole_coupling_size_MHz": 0.203, "highest_NQR_line_MHz": 0.156}, "H4": {"Vzz_1e21_V_per_m2": 3.52, "asymmetry": 0.12, "isotope": "2H", "quadrupole_coupling_size_MHz": 0.243, "highest_NQR_line_MHz": 0.19}, "H5": {"Vzz_1e21_V_per_m2": 3.43, "asymmetry": 0.11, "isotope": "2H", "quadrupole_coupling_size_MHz": 0.237, "highest_NQR_line_MHz": 0.184}, "H6": {"Vzz_1e21_V_per_m2": 3.63, "asymmetry": 0.12, "isotope": "2H", "quadrupole_coupling_size_MHz": 0.251, "highest_NQR_line_MHz": 0.196}, "H7": {"Vzz_1e21_V_per_m2": 2.72, "asymmetry": 0.07, "isotope": "2H", "quadrupole_coupling_size_MHz": 0.188, "highest_NQR_line_MHz": 0.144}, "H8": {"Vzz_1e21_V_per_m2": 2.9, "asymmetry": 0.06, "isotope": "2H", "quadrupole_coupling_size_MHz": 0.2, "highest_NQR_line_MHz": 0.153}, "H9": {"Vzz_1e21_V_per_m2": 2.72, "asymmetry": 0.14, "isotope": "2H", "quadrupole_coupling_size_MHz": 0.188, "highest_NQR_line_MHz": 0.147}, "H10": {"Vzz_1e21_V_per_m2": 2.8, "asymmetry": 0.07, "isotope": "2H", "quadrupole_coupling_size_MHz": 0.193, "highest_NQR_line_MHz": 0.148}, "H11": {"Vzz_1e21_V_per_m2": 2.63, "asymmetry": 0.03, "isotope": "2H", "quadrupole_coupling_size_MHz": 0.181, "highest_NQR_line_MHz": 0.138}, "H12": {"Vzz_1e21_V_per_m2": 3.77, "asymmetry": 0.08, "isotope": "2H", "quadrupole_coupling_size_MHz": 0.26, "highest_NQR_line_MHz": 0.201}, "H13": {"Vzz_1e21_V_per_m2": 3.05, "asymmetry": 0.14, "isotope": "2H", "quadrupole_coupling_size_MHz": 0.211, "highest_NQR_line_MHz": 0.165}, "Cu": {"Vzz_1e21_V_per_m2": -12.7, "asymmetry": 0.15, "Vzz_axis": "at 87° to its shortest bond (to N)", "isotope": "63Cu", "quadrupole_coupling_size_MHz": 67.7, "highest_NQR_line_MHz": 34.0}, "C1": {"Vzz_1e21_V_per_m2": 3.54, "asymmetry": 0.4}, "C2": {"Vzz_1e21_V_per_m2": -2.39, "asymmetry": 0.14}, "C3": {"Vzz_1e21_V_per_m2": -2.58, "asymmetry": 0.19}, "C4": {"Vzz_1e21_V_per_m2": -1.22, "asymmetry": 0.48}, "C5": {"Vzz_1e21_V_per_m2": 3.75, "asymmetry": 0.42}, "C6": {"Vzz_1e21_V_per_m2": -2.2, "asymmetry": 0.87}, "C7": {"Vzz_1e21_V_per_m2": 2.93, "asymmetry": 0.29}, "C8": {"Vzz_1e21_V_per_m2": 3.23, "asymmetry": 0.88}, "C9": {"Vzz_1e21_V_per_m2": 2.99, "asymmetry": 0.12}, "C10": {"Vzz_1e21_V_per_m2": 4.33, "asymmetry": 0.13}, "O1": {"Vzz_1e21_V_per_m2": 9.63, "asymmetry": 0.71, "isotope": "17O", "quadrupole_coupling_size_MHz": 5.96, "highest_NQR_line_MHz": 1.65}, "O2": {"Vzz_1e21_V_per_m2": -13.3, "asymmetry": 0.25, "isotope": "17O", "quadrupole_coupling_size_MHz": 8.23, "highest_NQR_line_MHz": 2.44}, "O3": {"Vzz_1e21_V_per_m2": -13.2, "asymmetry": 0.27, "isotope": "17O", "quadrupole_coupling_size_MHz": 8.18, "highest_NQR_line_MHz": 2.42}, "O4": {"Vzz_1e21_V_per_m2": 9.29, "asymmetry": 0.76, "isotope": "17O", "quadrupole_coupling_size_MHz": 5.75, "highest_NQR_line_MHz": 1.58}, "O5": {"Vzz_1e21_V_per_m2": -13.1, "asymmetry": 0.86, "isotope": "17O", "quadrupole_coupling_size_MHz": 8.1, "highest_NQR_line_MHz": 2.19}, "O6": {"Vzz_1e21_V_per_m2": -12.2, "asymmetry": 0.86, "isotope": "17O", "quadrupole_coupling_size_MHz": 7.52, "highest_NQR_line_MHz": 2.04}, "O7": {"Vzz_1e21_V_per_m2": -11.8, "asymmetry": 0.93, "isotope": "17O", "quadrupole_coupling_size_MHz": 7.29, "highest_NQR_line_MHz": 1.95}}}, "ground_state": {"method": "r²SCAN+rVV10", "program": "dft", "energy_above_hull_meV_per_atom": 161, "magnetic_order": "ferromagnetic", "kind_of_order_is_decided_in_this_method": false}, "notes_on_the_results": {"notes": ["By Löwdin's projections, Cu's d orbitals hold 9.29 electrons, and dxy + dx²−y² − (dxz + dyz)/2 − dz² is −0.59, with z along the axis of Vzz. These counts move charge from anions to cations, so they compare only between sites with like neighbours, and to about 0.03 electron. A positive imbalance makes Vzz more positive, but uneven p orbitals, which aren't counted, often outweigh it.", "Where the asymmetry is near 1, Vzz's sign and axis say little.", "The remaining notes are on the crystal's structure and ground state.", "Its volume ends 6% smaller than in the measured structure from which it began. The calculation leaves out thermal and zero-point expansion.", "The magnetic order is undecided, since the lowest states are too close to rank with confidence."]}, "run_times": {"this_property": ["r²SCAN+rVV10 single point with electric field gradients (68 atoms, 72 k-points, spin-polarised): 75 s on 16 vCPUs (AMD EPYC).", "r²SCAN+rVV10 single point (68 atoms, 72 k-points, spin-polarised): 2.6 min on 16 vCPUs (Intel Xeon).", "Together these used 61 vCPU-minutes."]}}